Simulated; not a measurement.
{"formula": "K2Tl2SnO6", "space_group": "C2/m", "property": "effective masses", "method": {"name": "r²SCAN without spin–orbit coupling or phonons, as the bare bands' conductivity masses, averaged over each edge's carriers at 300 K", "program": "The DFT code and BoltzTraP2 26.3.1", "known_error": "We have no test on bands as narrow as its holes', whose masses depend strongly on the functional, and whose real carriers often hop as small polarons, while in our tests the electrons' masses of 12 semiconductors were 8% off HSE06's."}, "notes": ["A carrier's mass is the harmonic mean over directions.", "The distance to the next band is the least at one k-point, among the states within 0.1 eV of the edge.", "Coordinates of k are in the reciprocal axes of the conventional cell.", "The remaining notes are on the crystal's structure and ground state.", "The gap of an oxide of Zn, Cd, In or tetravalent Sn in r²SCAN is often half the real one."], "structure": {"cell": {"a": 5.812, "b": 9.913, "c": 6.58, "beta": 108.04}, "sites": [["K", "4g", 0, 0.1723, 0], ["Tl", "4h", 0, 0.3347, 0.5], ["Sn", "2c", 0, 0, 0.5], ["O", "4i", 0.2414, 0, 0.3208], ["O", "8j", 0.2138, 0.156, 0.6822]], "relaxed_in": "r²SCAN", "starting_structure": "a calculated one from the Alexandria database"}, "values": {"electron_mass_mₑ": 0.37, "electron_masses_by_direction_mₑ": {"along b": 0.31, "along a": 0.32, "normal to the ab plane": 0.58}, "electron_density_of_states_mass_mₑ": 0.38, "effective_density_of_conduction_states_at_300_K_per_cm3": 5.8e+18, "conduction_bottom_at": "Γ", "distance_to_the_next_conduction_band_eV": 2.97, "hole_mass_mₑ": 4.1, "hole_masses_by_direction_mₑ": {"along b": 1.8, "at 7° from the normal to the bc plane": 7.4, "at 7° from c": 31}, "hole_density_of_states_mass_mₑ": 9.6, "effective_density_of_valence_states_at_300_K_per_cm3": 7.5e+20, "valence_top_at": "near k = (0.28, 1, −0.28)", "distance_to_the_next_valence_band_eV": 0.05}, "ground_state": {"method": "r²SCAN", "program": "dft", "energy_above_hull_meV_per_atom": 5, "magnetic_order": "none"}, "run_times": {"this_property": ["r²SCAN single point with band energies, 2 runs (11 atoms, 60 k-points): 7 s (bands at 1 k-point) and 14 s (bands at 88 k-points) on 4 vCPUs (AMD EPYC).", "r²SCAN single point with band energies, 4 runs (11 atoms, 60 k-points): from 6 s to 14 s (both of those: bands at 320 k-points) on 16 vCPUs (AMD EPYC), summing to 40 s.", "BoltzTraP2, band interpolation and Boltzmann transport (11 atoms, 5 bands, 590 irreducible k-points): 9 s on 4 vCPUs (Intel Xeon).", "Together these used 13 vCPU-minutes."]}}